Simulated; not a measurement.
{"formula": "Ni2Si", "space_group": "Pnma", "property": "the elastic constants, and the bulk, shear and Young's moduli", "method": {"name": "small strains, starting from the crystal as relaxed in vdW-DF3-opt2", "program": "VASP 6.6.1", "run_in": "vdW-DF3-opt2", "as_run": ["VASP strained the relaxed crystal, in vdW-DF3-opt2."], "in_general": "The cell is strained slightly along each independent direction, its atoms are relaxed, and the elastic constants are read from the stresses, in the ground state's own method and magnetic order. The moduli are Hill's means for a dense polycrystal at 0 K. They say how a perfect crystal gives at first, and nothing of when it yields or breaks. Our DFT code, VASP or ABINIT gives the forces and stresses, and our own scripts fit the constants to them. Outside our DFT code they also relax the atoms, and they correct VASP's stress for its cutoff."}, "notes": ["VASP strained the relaxed crystal, in vdW-DF3-opt2."], "structure": {"cell": {"a": 4.998, "b": 3.716, "c": 7.029}, "sites": [["Ni", "4c", 0.0404, 0.25, 0.2043], ["Ni", "4c", 0.1695, 0.25, 0.5607], ["Si", "4c", 0.2129, 0.25, 0.8862]], "relaxed_in": "vdW-DF3-opt2", "starting_structure": "a measured one from the Crystallography Open Database"}, "values": {"bulk_modulus_in_GPa": 199, "shear_modulus_in_GPa": 62, "Young's_modulus_in_GPa": 168}, "notes_on_the_results": {"notes": ["Elastic constants in GPa (atoms relaxed under strains of about 2%, x along a and y in the plane of a and b): C₁₁ = 223, C₁₂ = 156, C₁₃ = 150, C₂₂ = 341, C₂₃ = 165, C₃₃ = 335, C₄₄ = 51.9, C₅₅ = 55.4, C₆₆ = 65.5.", "A polycrystal, by Hill's mean: bulk modulus 199 GPa, shear modulus 61.7 GPa, Young's modulus 168 GPa, Poisson's ratio 0.36."]}, "run_times": {"this_calculation": ["The learned potential PET-OMat, finite-difference Hessian to precondition DFT's relaxation, 6 runs (12 atoms): 10 to 14 s each on 4 vCPUs, summing to 68 s.", "VASP, vdW-DF3-opt2 relaxation in a fixed cell for the elastic constants, 6 runs (12 atoms, 1,536 k-points): from 61 min (3 steps) to 1.8 h (7 steps) on 16 vCPUs, summing to 7.8 h.", "Together these used 125 vCPU-hours."]}}